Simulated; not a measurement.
{"formula": "BiCu3S4", "space_group": "I-42m", "property": "lattice thermal conductivity", "of": {"temperature_K": 600}, "method": {"name": "the phonons' Boltzmann equation with three-phonon, four-phonon and isotope scattering but none by electrons, and wave-like tunnelling between branches, on forces from r²SCAN", "program": "The DFT code, phono3py 4.13 and FourPhonon 1.3, with our own scripts for the force constants", "known_error": "In our tests near 300 K, some in PBEsol, crystals that were too anharmonic for this method or had imaginary modes came out at 0.3 to 4 times the measured value."}, "notes": ["The crystal is taken as perfectly ordered, and any mixing of its elements on one kind of site, as in a solid solution, would usually lower the conductivity, and greatly if their masses differ widely.", "In r²SCAN the crystal has no gap, or one of under 0.1 eV. Heat that electrons carry, which is most of a good metal's, is left out, and so is their scattering of phonons. In our test, InAs, InSb and black phosphorus, whose calculated gaps are under 0.1 eV, came within 13% of their measured conductivities. Cu, TiC and θ-TaN came within 15% of the lattice's part in published calculations that have that scattering, but W was 4 times as high. Al was about 2 to 3.5 times as high as published even without it. TiN, HfN, TaC and NbC, which were checked for their high values, were 4 to 9 times as high as published lattice parts.", "An element's sites are numbered in the order in which the structure lists them.", "The supercells' electrons are smeared by 0.2 eV, which weakens any anomaly that comes from the Fermi surface.", "Wavevectors q are in the reciprocal axes of the conventional cell.", "The vibrations are calculated without spin–orbit coupling, which can shift them with such heavy atoms."], "caution": "Some of these results are doubtful; see the notes after them.", "values": {"conductivity_W_per_m_K": null}, "structure": {"cell": {"a": 5.478, "c": 10.772}, "sites": [["Bi", "2a", 0, 0, 0], ["Cu", "2b", 0, 0, 0.5], ["Cu", "4d", 0, 0.5, 0.25], ["S", "8i", 0.2212, 0.2212, 0.3613]], "relaxed_in": "r²SCAN", "starting_structure": "a guess, made by putting other elements into another crystal's structure, and relaxing or resizing it with learned potentials"}, "ground_state": {"method": "r²SCAN", "program": "dft", "energy_above_hull_meV_per_atom": 35, "magnetic_order": "none"}, "notes_on_the_results": {"notes": ["The conductivity isn't settled, since in displacements as large as thermal motion's at 600 K the cubic forces are 37.6% of the harmonic ones, and we trust force constants of the lattice at rest only up to 30%. Its phonons' widths are on average 6.4% of their frequencies. The fitted force constants give no imaginary phonon.", "The solution itself came to 1.32 W/(m K), as a mean over directions. That and the figures below may be far off, and count as no values. In our tests, crystals that were too anharmonic mostly came out at 0.4 to 0.9 times their measured conductivities, but CuI at 4 times. The force constants were fitted to the forces in 140 randomly displaced supercells, without the long-range forces of Born charges, which need a gap.", "By direction, the solution came to 1.48 W/(m K) in the plane of a and b, and 1.01 along c.", "The heat capacity is 2.01 MJ/(m³ K). In displacements as large as classical thermal motion's, the cubic forces are 38% of the harmonic ones. The strongest bonds set that figure, which says little of a loosely held atom. Over all the modes, most of which carry little heat, the phonons' widths are on average 6.4% of their frequencies, and would be 4.3% without four-phonon scattering. Four-phonon collisions make 21% of the scattering of those that carry the heat.", "Half of the heat is carried by phonons below 34 cm⁻¹, and nine tenths below 96, in a spectrum that reaches 311 and whose widest gap runs from 157 to 220. Half is carried by free paths of over 16 nm, in modes that hold 0.83% of the heat capacity. Half is carried by phonons that are faster than 1.6 km/s, and half by those that live longer than 7.9 ps. These medians follow whichever modes still carry the heat, so more scattering can raise them.", "By frequency, in steps of 20 cm⁻¹ from zero, the shares of the heat are 13, 45, 20, 8, 5 and 5%, with 5% above 120. By branch, counted from the lowest at each wavevector, the first 6 carry 23, 22, 32, 2, 3 and 3%, and the other 18 together 14%.", "These are the 8 modes with the largest shares of the heat on this mesh of 1,210 wavevectors, each with its number of equivalent wavevectors, its frequency, speed and lifetime, and their joint share: branch 3 at q = (1/11, 0, 0), ×4, 23 cm⁻¹, 4.0 km/s, 49 ps, 10.3%; branch 3 at q = (0, 0, 1/5), ×2, 24 cm⁻¹, 3.8 km/s, 38 ps, 4.3%; branch 3 at q = (1/11, 0, 1/5), ×8, 34 cm⁻¹, 3.8 km/s, 12 ps, 4.2%; branch 1 at q = (1/11, 0, 1/5), ×8, 12 cm⁻¹, 1.5 km/s, 60 ps, 3.1%; branch 3 at q = (1/11, 1/11, 0), ×4, 33 cm⁻¹, 3.9 km/s, 16 ps, 2.7%; branch 3 at q = (1/11, 1/11, 1/5), ×8, 41 cm⁻¹, 3.5 km/s, 7.9 ps, 2.0%; branch 1 at q = (1/11, 1/11, 0), ×4, 12 cm⁻¹, 1.5 km/s, 62 ps, 1.6%; branch 1 at q = (1/11, 1/11, 1/5), ×8, 16 cm⁻¹, 1.6 km/s, 28 ps, 1.6%. The modes nearest Γ also stand for the longer waves that the mesh misses, so their shares, and those of the lowest frequencies, depend on the mesh. The four-phonon rates are sampled at random, so the lifetime and share of a mode that is scattered mostly that way can be far off.", "It would be 25% higher without four-phonon scattering, the same with one isotope of each element, and 1% lower by relaxation times, which treat every collision as resisting the flow. Tunnelling between modes gives 15% of it, or 0.19 W/(m K), which is left out of the shares of the heat above. Our own correction for the longest sound waves, which phono3py's mesh samples poorly, gives 12% of the conductivity. In grains of 100 nm, whose walls scatter every phonon, it is 1.05 W/(m K), or 80% as much. Of the heat in those grains, tunnelling aside, half is carried below 41 cm⁻¹ and nine tenths below 106, and the lowest three branches carry 71%. With the bulk crystal's tunnelling, the conductivity within such a grain is 1.18 W/(m K) along a, 1.18 along b and 0.79 along c. Tunnelling isn't calculated again for the mean values without four-phonon scattering, with one isotope of each element and in grains, but is held at 0.19 W/(m K).", "By the fitted force constants, the lowest optical mode at Γ is 68 cm⁻¹, moving the atoms mostly perpendicular to c, with 41% of its kinetic energy on Bi, 40% on Cu (39% on Cu2) and 19% on S; and the lowest mode of the waves that double the cell, at the zone-boundary point q = (0, 0, 1), is 33 cm⁻¹, moving the atoms mostly perpendicular to c, with 45% of its kinetic energy on Bi, 27% on S and 27% on Cu (26% on Cu2). Under 40 cm⁻¹ the fit can be off by tens of cm⁻¹, and can hide a weak instability.", "At 600 K its phonons are strongly damped. Heat then also shifts their frequencies, which is left out, and can change the value by a third or more.", "A separate calculation of its harmonic spectrum, by frozen waves, found no imaginary mode at its own wavevectors."]}, "run_times": {"this_property": ["Drawing of randomly displaced supercells: 1 s on 4 vCPUs (AMD EPYC).", "r²SCAN single point, 144 runs: from 11 s (24 atoms, 32 k-points) to 53 s (40 atoms, 72 k-points) on 16 vCPUs (AMD EPYC), summing to 50 min.", "phono3py and FourPhonon, phonon Boltzmann transport with three-phonon scattering and randomly sampled four-phonon processes, after a fit of force constants to given forces (8 atoms, 1,210 three-phonon q-points): 3.4 min on 16 vCPUs (AMD EPYC).", "Together these used 14 vCPU-hours."]}}